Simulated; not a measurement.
{"formula": "Ba2Si", "space_group": "Pnma", "property": "point defect", "of": {"defect": "P on Si's site"}, "method": {"name": "r²SCAN supercell at one k-point, searched from several starting structures in PBEsol, corrected for its size, and set against HSE06's band edges", "program": "VASP 6.6.1, with our DFT code for the band edges and the permittivity, and pydefect 0.10.1 for the correction"}, "notes": ["Only the nearest neighbours are listed, so longer bonds may be left out."], "caution": "Some of these results are doubtful; see the notes after them.", "structure": {"cell": {"a": 8.465, "b": 5.411, "c": 10.121}, "sites": [["Ba", "4c", 0.0189, 0.25, 0.1715], ["Ba", "4c", 0.1464, 0.25, 0.5835], ["Si", "4c", 0.2492, 0.25, 0.9003]], "relaxed_in": "r²SCAN", "starting_structure": "a calculated one from the Materials Project"}, "values": {"host_band_gap_eV": 0.3, "stable_charges": [1, 0], "further_charges_may_be_stable": true, "transition_levels": [{"charges": "+1/0", "above_valence_band_eV": 0.3, "below_conduction_band_eV": 0.0, "kind": "shallow donor"}], "formation_energy_with_fermi_level_at_valence_band_top_eV": {"+1": -0.2, "0": 0.1}, "formation_energy_with_fermi_level_in_mid_gap_eV": -0.05, "growth_for_these_energies": {"favours_the_defect": "most", "chemical_potentials_from_elements_at_0_K_eV": {"P": -3.11, "Si": -1.35}, "in_equilibrium_with": ["elemental Ba", "solid Ba₅P₃ (structure by analogy)"]}}, "ground_state": {"method": "r²SCAN", "program": "our DFT code", "energy_above_hull_meV_per_atom": 0, "magnetic_order": "none"}, "notes_on_the_results": {"notes": ["Charges from +1 to −1 were calculated, in a supercell of 48 atoms whose images lie 13.2 Å apart. There, at one mean-value k-point, away from Γ, VASP relaxed ten defect structures with PBEsol, and then, with r²SCAN, the best at each charge that the defect held. A relaxation stops, often at its first step in the second functional, once it is predicted to gain under 4 meV more in the first or 8 meV in the second, and that gain is counted. One that runs out of steps may have up to 50 meV left. The size correction (after Kumagai and Oba) uses a static permittivity of 26 to 39 by axis, from our DFT code's perturbation theory with r²SCAN. That functional gives this crystal a direct gap of only 0.16 eV, so the permittivity is a rough one, from a coarse k-mesh that avoids the points of high symmetry.", "Aligned by the mean electrostatic potential, HSE06's valence-band top lies 0.18 eV below r²SCAN's, and its conduction-band bottom level with r²SCAN's, whose gap is 0.13 eV with the supercell's settings. Unless it is said below, a deep level stays put while those edges move, so its depth changes by that edge's shift.", "The level (+1/0) is shallow: no deeper state of its electron was found by a search that began in PBEsol, and a hydrogen-like model with a calculated band mass of 0.27 free-electron masses binds it by under 0.01 eV.", "At a charge of +1, it has 7 Ba at 3.28 to 3.60 Å, where Si had 7 Ba at 3.32 to 3.60 Å.", "At a charge of −1 the extra electrons spread widely from each of the search's usual starting structures that settled in PBEsol, whose conduction band lies too low. So four distorted starting structures were relaxed again at a k-point where that band lies 0.26 eV higher. None gave a settled structure with those electrons localised in the gap. A DX centre isn't ruled out.", "With the Fermi level less than 0.20 eV above the valence-band top its energy is below zero, so it would form until it had pushed the Fermi level back.", "The remaining notes are on the crystal's structure and ground state.", "In r²SCAN, a gap as narrow as this crystal's is often half the real one, or less."], "on_the_method": {"known_error": "Twenty donors' levels were 0.15 eV from measured ones on average, but the seven deeper than 0.1 eV were 0.4 off and the worst 1.4; formation energies were 0.5 eV off for Schottky and Frenkel pairs, nearly all in halides, and a like calculation of neutral oxygen vacancies was 0.8 eV off."}}, "run_times": {"this_property": ["Our DFT code, r²SCAN single point, 2 runs (12 atoms): 10 s (24 k-points) and 18 s (90 k-points) on 4 vCPUs (Intel Xeon).", "Our DFT code, HSE06 single point with band energies, 2 runs (12 atoms, 32 k-points): 69 s (bands at 2 k-points) and 92 s (bands at 4 k-points) on 32 vCPUs (Intel Xeon).", "Our DFT code, r²SCAN single point with band energies (12 atoms, 54 k-points, bands at 4 k-points): 15 s on 4 vCPUs (Intel Xeon).", "Our DFT code, r²SCAN DFPT permittivity and Born charges with their ground state (12 atoms, 24 k-points): 3.1 min on 16 vCPUs (Intel Xeon).", "Our DFT code, r²SCAN DFPT Γ-point phonons with their ground state (12 atoms, 24 k-points): 5.2 min on 16 vCPUs (Intel Xeon).", "pydefect, finite-size charge corrections, 9 runs: 2 to 3 s each on 4 vCPUs, summing to 19 s.", "Its runs, timed or not, include those on the perfect crystal, and any on an element, but not those behind its hull of competing phases."]}}